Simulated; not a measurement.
{"formula": "Ba2Sn", "space_group": "Fm-3m", "property": "barrier to an ion's migration", "of": {"ion": "Ba", "charge": 2, "mechanism": "interstitial", "path": "the easiest"}, "method": {"name": "HSE06 in a supercell, on paths from nudged elastic bands in the learned potential PET-MAD", "program": "The DFT code, with UPET 0.3.1 and ASE 3.30 for the paths", "known_error": "In our tests on 21 barriers of charged defects in insulators, nearly all of them vacancies, HSE06 missed the measured one by 0.16 eV on average and was too low in 17, where r²SCAN missed by 0.13 eV."}, "notes": ["The barrier is the least energy, above the lowest form of one isolated interstitial, at which the hops that were found join into an endless path. The energy to make the interstitial, its binding to other defects, and zero-point motion are left out.", "The supercell has 48 atoms and repeats every 14.6 Å, with the crystal's lattice held. The interstitial is made by adding Ba²⁺, against a uniform background charge, so no polaron goes with it. The lattice is r²SCAN's, and HSE06's own could give another barrier. The potential has no notion of charge, so its own energies may be those of another charge.", "The potential's own figures and the hops' lengths come from structures that the learned potential PET-MAD relaxed and DFT didn't. The potential was trained on r²SCAN, and has no notion of charge.", "HSE06 samples the supercell's whole zone with a mesh of 2 k-points.", "Fixed settings of the search for hops, unless a run says otherwise: BFGS relaxes the defect's forms to 0.015 eV/Å or for 150 steps, whichever comes first. Each hop is first relaxed halfway along, in up to 5 of the roomiest ways past the atoms in between. Only hops that may bear on a barrier, and a few more, get a band, by one of those ways. Another way gets one only if its middle lies below that band's top, so a lower way can be missed. A band starts with 5 to 9 images between its ends, and has springs of 1 eV/Å² and the improved tangent. FIRE moves it to 0.3 eV/Å or for 25 steps, and then, with its top image climbing and looser limits for the others, to 0.04 eV/Å or for 80 steps. A band that passes a resting place is split there. A top image that hasn't settled is then moved on its own, by BFGS. A hop is given up if its ends relax to other places, if over 0.12 eV/Å is left on its top image, or if an atom jumps over 2.2 Å between images. In a larger cell BFGS relaxes each form and saddle to 0.01 eV/Å or for 110 steps, with a saddle kept from moving along its unstable mode, or along its band if none is found. It counts as lost there if its fastest atom's distance to one of its 4 nearest neighbours changes by over 0.3 Å. Any band still running 120 minutes into the search is stopped, and so is any relaxation at 180 minutes.", "Fixed settings of the denser bands in PET-MAD: up to 12 hops that still have no saddle, and may decide the easiest path or the barrier that was asked for, get such bands from two starts, and keep the lower. Those have 7 to 35 images between their ends, whatever number the run has set, and springs of 5 eV/Å². FIRE moves them whole for up to 250 steps, and only then do their top images climb, by BFGS. They are given up 220 minutes into the search, and in this potential the search's other two limits on time are 180 minutes longer than usual.", "Fixed settings of DFT's correction of a hop: it takes up to 10 quasi-Newton steps, which start from the potential's force constants and move no atom over 0.2 Å. They end once the next is predicted to change the energy by under 0.02 eV, or 0.06 after the last that is allowed, and that change is added. A saddle whose first forces reach 0.15 eV/Å (rms) is also tested by a step off it, if any step is left. HSE06 takes its own such steps after the semilocal functional's, from that one's geometry and force constants wherever it has settled the cell.", "The values leave out spin–orbit coupling."], "caution": "The crystal's structure or ground state is in some doubt; see the notes after the results.", "structure": {"cell": {"a": 8.425}, "sites": [["Ba", "8c", 0.25, 0.25, 0.25], ["Sn", "4a", 0, 0, 0]], "relaxed_in": "r²SCAN", "starting_structure": "a calculated one from the Alexandria database"}, "values": {"barrier_eV": 0.43, "path_crosses_the_crystal": "in all three directions", "hops_calculated_in_DFT": [{"between": "two like interstitial sites", "atoms_move_by_Å": [3.65, 3.63], "saddle_above_the_lowest_form_eV": 0.43}], "neighbours_of_the_ion_that_moves_farthest": {"at_the_limiting_saddle": "3 Sn at 3.49 to 3.55 Å and 4 Ba at 3.62 to 4.14 Å", "nearest_other_atom_there": "Ba at 4.25 Å", "nearest_Sn_there_had_they_not_moved": "3.52 to 3.69 Å"}, "by_the_learned_potential_alone": {"barrier_without_size_correction_eV": 0.71, "energies_along_the_limiting_hop_without_size_correction_eV": [0.0, 0.15, 0.46, 0.62, 0.68, 0.71, 0.67, 0.62, 0.45, 0.16, 0.0], "limiting_hop_bows_by_Å": 0.0}}, "ground_state": {"method": "r²SCAN", "program": "dft", "energy_above_hull_meV_per_atom": 44, "magnetic_order": "none"}, "notes_on_the_results": {"notes": ["As the potential relaxes it in this supercell, without DFT, the interstitial is at (0.00, 0.00, 0.50), with 8 Ba at 3.83 Å and 6 Sn at 4.02 Å.", "For the interstitial, DFT's energy is that of a structure which the potential relaxed and DFT didn't, since DFT's forces on it were already small.", "The barrier isn't corrected for the strain between the defect and its periodic copies, which is often worth 0.1 eV. The potential's correction, from a cell of 192 atoms (23.8 Å), wasn't applied, since the potential misses HSE06's energy for a form or saddle here by over 0.2 eV.", "For comparison, r²SCAN by the DFT code puts the limiting saddle 0.39 eV above the same form of the interstitial, in the same supercell, where HSE06 has 0.43. r²SCAN's forces were already small for the interstitial, which it left as the potential had relaxed it.", "On the interstitial as the potential had relaxed it, HSE06 found forces of 0.06 eV/Å (rms), for which the change from relaxing, under 0.02 eV, was only estimated. On the saddle as r²SCAN had relaxed it, HSE06 found forces of 0.03 eV/Å (rms), for which the change from relaxing, under 0.02 eV, was only estimated.", "In the supercell the potential has 0.71 eV for the saddle that limits its own easiest path, and on the same structures, with no atom moved, a second potential, PET-OMat, has 0.43 eV.", "The search follows a limited number of forms and hops, and can miss a lower path. Of 2 candidate hops, 1 was followed to a saddle. The search dropped 1 of the 2 beforehand, for lying over about 5 eV halfway or for sliding to another resting place.", "The remaining notes are on the crystal's structure and ground state.", "The crystal lies 44 meV per atom above another structure of this formula, one from the Materials Project in space group Pnma.", "In r²SCAN, a gap as narrow as this crystal's is often half the real one, or less."]}, "run_times": {"this_property": ["HSE06 single point (3 atoms, 4×4×4 k-mesh): 8 s on 16 vCPUs (Intel Xeon).", "HSE06 single point, 2 runs (49 atoms, 2 k-points, charged cell): 50 to 66 s each on 32 vCPUs (Intel Xeon).", "r²SCAN single point, 4 runs: from 4 s (3 atoms, 4×4×4 k-mesh) to 56 s (49 atoms, 2 k-points, charged cell) on 4 vCPUs (Intel Xeon), summing to 2.5 min.", "The learned potential PET-MAD, relaxations and nudged elastic bands for an interstitial's hops, then single points of the smaller cell in PET-OMat (49 atoms, at least 1 path, minima and saddles relaxed again with 193 atoms): 4.5 min on 16 vCPUs (AMD EPYC).", "The learned potential PET-MAD, finite-difference Hessian to precondition DFT's steps, 2 runs (49 atoms): 26 to 28 s each on 4 vCPUs (AMD EPYC).", "Together these used 2.5 vCPU-hours."]}}